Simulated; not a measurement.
{"formula": "C22H12S4", "space_group": "P-1", "property": "Bader charges", "method": {"name": "r²SCAN+rVV10, with Bader's analysis of the density", "program": "our DFT code", "known_error": "In our tests on over 100 crystals, our DFT code's and VASP's mean charges of an element differed by 0.01 e in the median, and by about 0.3 e at most, in perchlorates, where our DFT code's match a calculation with all the electrons."}, "notes": ["Sites are numbered by element in the order of the structure's list, and are given only where an element's atoms differ by 0.05 e or more.", "A Bader charge is not an oxidation state: in a salt it's usually smaller, and in an alloy it also counts how the atoms share the space.", "Our own script averages the atoms' charges, and gives any maximum of the density on a bond between two like atoms of a non-metal or metalloid to those atoms."], "caution": "The crystal's structure or ground state is in some doubt; see the notes after the results.", "structure": {"cell": {"a": 5.899, "b": 7.749, "c": 18.018, "alpha": 86.44, "beta": 82.53, "gamma": 85.46}, "sites": [["C", "2i", 0.0387, 0.0269, 0.4645], ["C", "2i", 0.0385, 0.2672, 0.2652], ["C", "2i", 0.0472, 0.2559, 0.6983], ["C", "2i", 0.0641, 0.2357, 0.776], ["C", "2i", 0.0762, 0.1746, 0.3305], ["C", "2i", 0.0879, 0.8606, 0.0981], ["C", "2i", 0.1062, 0.8427, 0.1735], ["C", "2i", 0.1029, 0.1981, 0.9299], ["C", "2i", 0.1823, 0.3668, 0.1362], ["C", "2i", 0.216, 0.2747, 0.2045], ["C", "2i", 0.2151, 0.3332, 0.6505], ["C", "2i", 0.2578, 0.2957, 0.8043], ["C", "2i", 0.2726, 0.2738, 0.8821], ["C", "2i", 0.2936, 0.0868, 0.3381], ["C", "2i", 0.3567, 0.371, 0.0778], ["C", "2i", 0.3901, 0.8077, 0.8492], ["C", "2i", 0.4054, 0.3963, 0.6788], ["C", "2i", 0.4267, 0.3773, 0.7541], ["C", "2i", 0.4281, 0.7168, 0.915], ["C", "2i", 0.4346, 0.186, 0.212], ["C", "2i", 0.4606, 0.4701, 0.535], ["C", "2i", 0.4691, 0.0923, 0.28], ["H", "2i", 0.0166, 0.4343, 0.1307], ["H", "2i", 0.0996, 0.7898, 0.3231], ["H", "2i", 0.1167, 0.1832, 0.9895], ["H", "2i", 0.1269, 0.6652, 0.7406], ["H", "2i", 0.2209, 0.9208, 0.0603], ["H", "2i", 0.2522, 0.8883, 0.1954], ["H", "2i", 0.2251, 0.8763, 0.8436], ["H", "2i", 0.2917, 0.7127, 0.9615], ["H", "2i", 0.3274, 0.4418, 0.0257], ["H", "2i", 0.3656, 0.9758, 0.7144], ["H", "2i", 0.4206, 0.3187, 0.9032], ["H", "2i", 0.429, 0.5738, 0.2242], ["S", "2i", 0.133, 0.8429, 0.5921], ["S", "2i", 0.2094, 0.3611, 0.5542], ["S", "2i", 0.321, 0.9778, 0.4243], ["S", "2i", 0.4001, 0.4998, 0.3871]], "relaxed_in": "r²SCAN+rVV10", "starting_structure": "a measured one from the Crystallography Open Database"}, "values": {"mean_charges_e": {"C": -0.08, "H": 0.06, "S": 0.26}, "charges_of_unlike_sites_e": {"C1": -0.29, "C2": 0.01, "C3": 0.0, "C4": -0.01, "C5": -0.19, "C6": -0.05, "C7": -0.04, "C8": -0.05, "C9": -0.04, "C10": -0.01, "C11": -0.19, "C12": -0.01, "C13": -0.05, "C14": -0.19, "C15": -0.05, "C16": -0.04, "C17": -0.2, "C18": 0.0, "C19": -0.05, "C20": -0.01, "C21": -0.29, "C22": 0.0}, "mean_basin_volumes_Å3": {"C": 10.6, "H": 6.3, "S": 23.4}}, "ground_state": {"method": "r²SCAN+rVV10", "program": "our DFT code", "energy_above_hull_meV_per_atom": 175, "magnetic_order": "none"}, "notes_on_the_results": {"notes": ["The remaining notes are on the crystal's structure and ground state.", "In our tests on crystals of molecules, so narrow a gap in r²SCAN+rVV10 was typically 25 to 40% narrower than HSE06's, which may itself be too narrow."]}, "run_times": {"this_property": ["Our DFT code, r²SCAN+rVV10 single point with Bader charges (76 atoms, 60 k-points): 43 s on 16 vCPUs (AMD EPYC)."]}}